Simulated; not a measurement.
{"formula": "Cs2AgBiBr6", "space_group": "Fm-3m", "property": "spin–orbit splittings at the band edges", "method": {"name": "r²SCAN with spin–orbit coupling", "program": "dft", "known_error": "In our tests on 11 semiconductors with no atom heavier than tellurium, r²SCAN's split-off energies were typically 5% under the measured ones (in Carrier and Wei, arXiv:cond-mat/0403409), while its gaps are usually too narrow, and its spin splittings have had only one test against measurement (Sakano et al., arXiv:1205.3005)."}, "notes": ["The bands, and so the gap, were made self-consistent with spin–orbit coupling, with no atom moved.", "The crystal has an inversion, which with time reversal keeps every level twofold, so no band's spins are split.", "The remaining notes are on the crystal's structure and ground state.", "r²SCAN+rVV10 puts Cu's and Ag's filled d levels too high, so such a compound's gap is typically 1 to 2 eV too narrow, and can close.", "With spin–orbit coupling a gap in r²SCAN+rVV10 is usually too narrow, so it needn't be nearer the real one than the gap without."], "values": {"r²SCAN_gap_without_the_coupling_eV": 1.61, "r²SCAN_gap_with_the_coupling_eV": 1.33, "valence_top_at": "X", "conduction_bottom_at": "L", "valence_spin_splitting_meV": 0, "valence_spin_splitting_coefficient_α_eV_Å": 0, "conduction_spin_splitting_meV": 0, "conduction_spin_splitting_coefficient_α_eV_Å": 0}, "measured": ["Measured: band gap 1.9 eV (double perovskite).", "Measured: band gap 2.3 eV (indirect).", "Measured: band gap 2.1 eV (cubic double perovskite (elpasolite), powder, diffuse reflectance UV-vis)."], "structure": {"cell": {"a": 11.236}, "sites": [["Cs", "8c", 0.25, 0.25, 0.25], ["Ag", "4a", 0, 0, 0], ["Bi", "4b", 0.5, 0.5, 0.5], ["Br", "24e", 0.2472, 0, 0]], "relaxed_in": "r²SCAN+rVV10", "starting_structure": "a calculated one from the Materials Project"}, "ground_state": {"method": "r²SCAN+rVV10", "program": "dft", "energy_above_hull_meV_per_atom": 0, "magnetic_order": "none"}, "notes_on_the_results": {"notes": ["Without the coupling, the conduction edge at L has three levels within 2.30 eV. With it, the second pair of levels there lies 2.16 eV higher than the first, and the third 3.07 eV higher. The closest fit to one threefold level has a split-off energy of 1.54 eV. That doesn't count as a value, since levels so far apart may be unrelated, and fit by chance.", "Without the coupling, the valence edge isn't a threefold level that lies clear of the other bands, so it gets no split-off energy."]}, "run_times": {"this_property": ["r²SCAN single point, 2 runs (10 atoms): 8 s (3×3×3 k-mesh) and 18 s (5×5×5 k-mesh) on 4 vCPUs.", "r²SCAN single point with band energies, 5 runs (10 atoms, 3×3×3 k-mesh): from 9 s to 20 s (both of those: bands at 15 k-points) on 4 vCPUs, summing to 64 s.", "r²SCAN+SOC single point with band energies (10 atoms, 3×3×3 k-mesh, with a search for the band edges over many further k-points): 5 s on 16 vCPUs (AMD EPYC).", "Together these used 7.3 vCPU-minutes."]}}